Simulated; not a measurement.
{"formula": "Na2Sr2Tl", "space_group": "I4/mmm", "property": "orbital make-up of the electronic states", "method": {"name": "r²SCAN, with Löwdin's projections of the states", "program": "our DFT code", "known_error": "In our tests on 61 crystals, our DFT code and VASP agreed within 0.05 eV on a centre and 1 point on a share nine times in ten, but another choice of orbitals often changes a share by 10 to 60% of itself, and typically moves a centre by 0.1 eV, or by 0.3 for an early metal's d and 0.7 for a metal's p."}, "notes": ["Our DFT code projects the states on free atoms' orbitals, made orthogonal by Löwdin's method, and our own script averages over energy, so counts and shares are approximate.", "A shell's centre is the mean energy of the middle 80% of its filled states, over all its element's atoms, and its marks are the means around their 10% and 90% points. Its count includes its share of the bonds, so a formally empty shell has one too.", "Energies are from the Fermi level, and states are counted down to −17 eV. A shell may have gaps between its marks, so its centre is a mean and needn't be a level. Weight in a distant band can pull a mark far out, and the centre too.", "Densities of states are of both spins, and are converged to about 5%, except beside narrow peaks and in dips. Those at the Fermi level are averaged over about 0.1 eV, so beside a steep edge they take in its tail.", "The empty d shell of Sr is projected on for the shares, and not for the counts.", "The d shell of Sr is wide enough to take in part of the neighbours' states, so its weight at the Fermi level can be too high.", "These states are calculated without spin–orbit coupling, which would split Tl 6p."], "caution": "Some of these results are doubtful; see the notes after them.", "values": {"filled_shells": {"Tl 6s": {"electrons_per_atom": 1.8, "centre_eV": -6.58, "lower_mark_eV": -7.3, "upper_mark_eV": -4.0}, "Tl 6p": {"electrons_per_atom": 3.0, "centre_eV": -1.19, "lower_mark_eV": -2.5, "upper_mark_eV": -0.3}}, "states_at_the_fermi_level_per_eV_per_atom": 0.59, "mean_states_per_eV_per_atom_in_ranges_from_the_fermi_level": {"−1.5 to 0 eV": 0.59, "−0.3 to 0 eV": 0.62, "0 to 0.3 eV": 0.62, "0 to 1.5 eV": 0.68}, "shares_at_the_fermi_level_percent": {"Sr 4d": 36, "Tl 6p": 23, "Tl 6s": 1, "the rest": 40}, "states_at_the_fermi_level_per_eV_per_atom_of_its_element": {"Sr 4d": 0.53, "Tl 6s": 0.022, "Tl 6p": 0.68}}, "structure": {"cell": {"a": 4.118, "c": 23.262}, "sites": [["Na", "4e", 0, 0, 0.2048], ["Sr", "4e", 0, 0, 0.4174], ["Tl", "2a", 0, 0, 0]], "relaxed_in": "r²SCAN", "starting_structure": "a calculated one from the Alexandria database"}, "ground_state": {"method": "r²SCAN", "program": "our DFT code", "energy_above_hull_meV_per_atom": 19, "magnetic_order": "none"}, "notes_on_the_results": {"notes": ["Within 1.5 eV of the Fermi level the density of states, per eV and atom and averaged over about 0.1 eV, is highest (0.90) at +0.95 eV. Within 1.5 eV of the Fermi level it is lowest (0.40) at −0.40 eV.", "The rest of the states lies in shells that aren't named, such as most elements' outer s, or in no orbital, as between the atoms. At the Fermi level it is so large that the named shells are a poor description. Most metals' empty p shells aren't projected on, so their neighbours' counts and shares take in part of that weight."]}, "run_times": {"this_property": ["Our DFT code, r²SCAN single point with density of states, 2 runs (5 atoms, 9×9×9 k-mesh, 16×16×16 k-mesh for the density of states): 24 to 27 s each on 16 vCPUs (Intel Xeon).", "Of these, the runs added for the analysis of the shells (methods run: r²SCAN) used 6.4 vCPU-minutes.", "Of these, the runs added for the analysis of the Fermi level (methods run: r²SCAN) used 7.2 vCPU-minutes.", "A calculation may also rest on runs that weren't added for it."]}}